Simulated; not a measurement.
{"formula": "Nb3TeI4Cl3", "space_group": "P3m1", "property": "effective masses", "method": {"name": "r²SCAN+rVV10 without spin–orbit coupling or phonons, as the bare bands' conductivity masses, averaged over each edge's carriers at 300 K", "program": "The DFT code and BoltzTraP2 26.3.1", "known_error": "We have no test on bands as narrow as its holes', whose masses depend strongly on the functional, and whose real carriers often hop as small polarons, while in our tests the electrons' masses of 12 semiconductors were 8% off HSE06's."}, "notes": ["A carrier's mass is the harmonic mean over directions.", "The distance to the next band is the least at one k-point, among the states within 0.1 eV of the edge.", "Spin–orbit coupling on its heavy atoms can change the masses markedly.", "Coordinates of k are in the reciprocal axes of the conventional cell."], "caution": "The crystal's structure or ground state is in some doubt; see the notes after the results.", "structure": {"cell": {"a": 7.464, "c": 6.694}, "sites": [["Nb", "3d", 0.1306, 0.8694, 0], ["Te", "1a", 0, 0, 0.3154], ["I", "1b", "1/3", "2/3", 0.764], ["I", "3d", 0.5025, 0.4975, 0.2299], ["Cl", "3d", 0.8428, 0.1572, 0.7696]], "relaxed_in": "r²SCAN+rVV10", "starting_structure": "a calculated one, made by putting other elements into a structure from the Materials Project or the Crystallography Open Database and relaxing it with the learned potential PET-OMat"}, "values": {"electron_mass_mₑ": 2.4, "electron_masses_by_direction_mₑ": {"in the ab plane": 3.6, "along c": 1.4}, "electron_density_of_states_mass_mₑ": 5.8, "effective_density_of_conduction_states_at_300_K_per_cm3": 3.5e+20, "conduction_bottom_at": "M", "distance_to_the_next_conduction_band_eV": 0.63, "hole_mass_mₑ": 9.4, "hole_masses_by_direction_mₑ": {"in the ab plane": 8.7, "along c": 11}, "hole_density_of_states_mass_mₑ": 16, "effective_density_of_valence_states_at_300_K_per_cm3": 1.6e+21, "valence_top_at": "near k = (0.32, 0, 0.09)", "distance_to_the_next_valence_band_eV": 0.0}, "ground_state": {"method": "r²SCAN+rVV10", "program": "dft", "energy_above_hull_meV_per_atom": 2, "magnetic_order": "none"}, "notes_on_the_results": {"notes": ["The valence band comes within 0.02 eV of its top at M too.", "The remaining notes are on the crystal's structure and ground state.", "At its size, the gap in r²SCAN+rVV10 is typically 20 to 40% too narrow, by our tests, and can be under half the real one."]}, "run_times": {"this_property": ["r²SCAN+rVV10 single point with band energies, 5 runs (11 atoms, 5×5×5 k-mesh): from 8 s (bands at 27 k-points) to 27 s (bands at 158 k-points) on 16 vCPUs, summing to 98 s.", "r²SCAN+rVV10 single point with band energies (11 atoms, 5×5×5 k-mesh, bands at 1 k-point): 25 s on 4 vCPUs (Intel Xeon).", "BoltzTraP2, band interpolation and Boltzmann transport (11 atoms, 5 bands, 364 irreducible k-points): 5 s on 4 vCPUs (AMD EPYC).", "Together these used 28 vCPU-minutes."]}}